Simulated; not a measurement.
{"formula": "DyTiGe", "space_group": "P4/nmm", "property": "magnetic moments under pressure", "method": {"name": "r²SCAN, from cells of slightly less and more volume with the shape and atoms relaxed, at 0 K", "program": "our DFT code", "known_error": "In our tests of r²SCAN on three strongly magnetic metals, the net moment's fall with pressure was within 12% of the measured one in two of them, but three times too small in YFe₂, and in 29 crystals whose d ln m/d ln V was 1 or more, another meta-GGA found no magnetic order in half, and typically differed by a factor of two in the rest; none of those tests used our PAW files with 4f in the core."}, "notes": ["The remaining notes are on the crystal's structure and ground state.", "Dy is calculated as trivalent, with its 4f electrons held in the core, so their moment and levels are left out. Its PAW file is pslibrary's, regenerated with an added f projector that was set by agreement with VASP.", "r²SCAN can give a metal moments that are too large, or that the real one lacks, and can choose the wrong order."], "caution": "The crystal's structure or ground state is in some doubt; see the notes after the results.", "structure": {"origin_choice": 2, "cell": {"a": 4.033, "c": 7.716}, "sites": [["Dy", "2c", 0.25, 0.25, 0.348], ["Ti", "2a", 0.75, 0.25, 0], ["Ge", "2c", 0.25, 0.25, 0.7577]], "relaxed_in": "r²SCAN", "starting_structure": "a measured one from the Crystallography Open Database"}, "values": {"log_moment_slope_with_log_volume": 0.36, "hydrostatic_bulk_modulus_GPa": 93.6}, "ground_state": {"method": "r²SCAN", "program": "our DFT code", "energy_above_hull_meV_per_atom": 0, "magnetic_order_without_4f_moments": "ferromagnetic"}, "notes_on_the_results": {"notes": ["With 2% less and more volume (steps of 0.02 in ln V), and the shape and atoms relaxed, in the same magnetic order, the pressure changes by +1.95 and −1.79 GPa, which is a bulk modulus of 93.6 GPa. Each 1% of volume changes a by 0.32% and c by 0.35%.", "The integral of the spin density's size, which is 0.48 μB per atom, changes by −0.71% when squeezed and by +0.75% when stretched, so d ln m/d ln V is 0.36. The net moment changes by −0.002 and +0.003 μB per formula unit.", "The remaining notes are on the crystal's structure and ground state.", "Learned potentials relaxed some other structures of this formula and put them higher, and DFT didn't calculate them, so one may still be lower.", "A non-collinear magnetic order, of which none was calculated, is likely to be lower."]}, "run_times": {"this_property": ["Our DFT code, r²SCAN relaxation in a fixed cell, 5 runs (6 atoms, 720 k-points, spin-polarised): from 17 s (2 steps) to 26 s (4 steps) on 16 vCPUs (AMD EPYC), summing to 1.7 min."]}}